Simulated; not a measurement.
{"formula": "Y3MgAlS7", "space_group": "P6_3", "property": "Seebeck coefficient against doping and temperature", "of": {"carriers": "holes"}, "method": {"name": "Boltzmann equation at a constant relaxation time, on r²SCAN's bands with spin–orbit coupling", "program": "The DFT code and BoltzTraP2 26.3.1", "known_error": "In our only tests with gaps over 1 eV in r²SCAN, on three oxides and TiCoSb, whose gaps reach 2.2 eV, it fell short of all 14 measured coefficients, typically by a third. Our checks add no k-points between the lines that a note describes, so a value can occasionally be off by several times what they show, above all where many bands cross near an edge, as in a supercell."}, "notes": ["Each mass is that of one parabolic band with as many holes and the same conductivity or Seebeck coefficient.", "The values without an axis are for grains of all orientations side by side.", "While one sign of carrier conducts, the coefficient depends on how the relaxation time changes with energy, and not on its length. The second set of values has scattering in proportion to the density of states, which in doped crystals missed measurements by more, nearly always falling short, and sometimes had the wrong sign.", "The highest power factor is sought among the dopings of 10¹⁷ to 10²¹ per cm³ that give the coefficient the carriers' own sign, and leave the Fermi level within 0.5 eV of the gap.", "Doping only moves the Fermi level in the static crystal's bands, which is crude at 10²¹ per cm³. Phonon drag and polarons are left out, and whether the crystal can be so doped or so heated isn't calculated.", "The remaining notes are on the crystal's structure and ground state.", "The gap in r²SCAN is typically 20 to 30% too narrow, by our tests."], "structure": {"cell": {"a": 9.7, "c": 6.163}, "sites": [["Y", "6c", 0.1521, 0.3811, 0], ["Mg", "2a", 0, 0, 0.3305], ["Al", "2b", "1/3", "2/3", 0.4237], ["S", "2b", "1/3", "2/3", 0.7867], ["S", "6c", 0.0937, 0.5734, 0.2677], ["S", "6c", 0.1054, 0.2428, 0.5907]], "relaxed_in": "r²SCAN", "starting_structure": "a guess, made by putting other elements into another crystal's structure, and relaxing or resizing it with learned potentials"}, "values": {"net_doping_per_cm3": [1e+18, 1e+19, 1e+20, 1e+21], "seebeck_coefficient_microvolt_per_K": {"300 K": [509, 318, 162, 47], "600 K": [633, 436, 247, 87], "900 K": [692, 494, 299, 122]}, "seebeck_coefficient_with_scattering_by_density_of_states_microvolt_per_K": {"300 K": [412, 221, 84, 8], "600 K": [538, 342, 163, 28], "900 K": [607, 410, 219, 56]}, "seebeck_coefficient_by_axis_microvolt_per_K": {"a": {"300 K": [506, 316, 162, 43], "600 K": [630, 433, 244, 77], "900 K": [683, 485, 290, 106]}, "c": {"300 K": [520, 326, 159, 58], "600 K": [643, 445, 257, 119], "900 K": [717, 520, 326, 161]}}, "conductivity_over_relaxation_time_1e18_per_ohm_m_s": {"300 K": [0.026, 0.26, 2.4, 19], "600 K": [0.022, 0.22, 2.1, 16], "900 K": [0.018, 0.18, 1.7, 14]}, "conductivity_over_relaxation_time_by_axis_1e18_per_ohm_m_s": {"a": {"300 K": [0.031, 0.3, 2.7, 22], "600 K": [0.025, 0.25, 2.4, 18], "900 K": [0.02, 0.2, 1.9, 15]}, "c": {"300 K": [0.017, 0.17, 1.7, 13], "600 K": [0.015, 0.15, 1.5, 13], "900 K": [0.014, 0.14, 1.3, 12]}}, "fermi_level_below_the_valence_band_top_eV": {"300 K": [-0.08, -0.02, 0.06, 0.22], "600 K": [-0.24, -0.12, 0.01, 0.2], "900 K": [-0.42, -0.24, -0.06, 0.17]}, "conductivity_mass_in_electron_masses": {"300 K": [1.1, 1.1, 1.2, 1.5], "600 K": [1.3, 1.3, 1.3, 1.7], "900 K": [1.6, 1.6, 1.6, 2.0]}, "seebeck_mass_in_electron_masses": {"300 K": [1.1, 1.2, 1.5, 1.6], "600 K": [1.5, 1.5, 1.5, 1.5], "900 K": [1.6, 1.6, 1.6, 1.5]}, "highest_power_factor_over_relaxation_time_1e10_W_per_m_K2_s": {"300 K": 7.0, "600 K": 16, "900 K": 23}, "doping_at_that_power_factor_per_cm3": {"300 K": 2e+20, "600 K": 4e+20, "900 K": 5e+20}, "seebeck_coefficient_at_that_power_factor_microvolt_per_K": {"300 K": 113, "600 K": 154, "900 K": 172}, "gap_of_these_bands_eV": 2.9}, "ground_state": {"method": "r²SCAN", "program": "dft", "energy_above_hull_meV_per_atom": 18, "magnetic_order": "none"}, "notes_on_the_results": {"notes": ["The bands have a gap of 2.90 eV, against a gap of 2.94 eV without spin–orbit coupling.", "Within 0.3 eV of their top, the valence bands have maxima at Γ (one valley) and at Γ (one valley, 0.06 eV lower).", "The sums count the calculated bands' states within 1.2 eV of the band edges, with BoltzTraP2's limit on the Fermi function's argument (fd._FD_XMAX) set to 60. For the second set, our script finds the mean squared velocity at each energy in bins of 0.005 meV, on up to eight randomly shifted k-meshes.", "BoltzTraP2 interpolated the bands from 368 k-points that symmetry leaves distinct, and misses further points near the edges by about 3 meV. The crystal's lattice planes lie up to 8.4 Å apart, so each k-point near a band edge was put on a line of 16 across the zone, at right angles to those planes. As a check, the sums were repeated with lines of half as many, with other random shifts. That changes the given tables of Seebeck coefficients and conductivities by 2% or less, with a coefficient's size taken as at least 86 μV/K and at most 500."]}, "run_times": {"this_property": ["r²SCAN+SOC single point with band energies, 3 runs (24 atoms, 36 k-points): from 18 s (bands at 16 k-points) to 2.3 min (bands at 81 k-points) on 16 vCPUs, summing to 3.4 min.", "r²SCAN+SOC single point with band energies, 2 runs (24 atoms, 36 k-points): 2.6 min (bands at 126 k-points) and 3.7 min (bands at 127 k-points) on 16 vCPUs (Intel Xeon).", "BoltzTraP2, band interpolation and Boltzmann transport, 2 runs (24 atoms, 46 bands): 47 s (194 irreducible k-points) and 51 s (368 irreducible k-points) on 4 vCPUs (AMD EPYC).", "BoltzTraP2, band interpolation and search for valleys (24 atoms, 46 bands, 121 irreducible k-points): 2 s on 4 vCPUs (AMD EPYC).", "Together these used 2.7 vCPU-hours."]}}